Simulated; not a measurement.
{"formula": "AgGa2AsSe2", "space_group": "I-4m2", "property": "point defect", "of": {"defect": "Si on Ga's site"}, "method": {"name": "DD-RSH-CAM supercell at one k-point, with the atoms held where r²SCAN+rVV10 left them after a search in PBEsol, and corrected for its size", "program": "VASP 6.6.1, with our DFT code for the band gap and the permittivities, and pydefect 0.10.1 for the correction", "known_error": "Seventeen donors' levels were 0.19 eV from measured ones on average, but the six deeper than 0.1 eV were 0.4 off and the worst 1.7."}, "notes": ["Those differ slightly, which adds to the error of any difference between the runs, and can by itself fail a check.", "Charges from +1 to −1 were calculated, in a supercell of 54 atoms whose images lie 11.9 Å apart. There, at one mean-value k-point, away from Γ, VASP relaxed eleven defect structures with PBEsol, and then, with r²SCAN+rVV10, the best at each charge that the defect held. A relaxation stops, often at its first step in the second functional, once it is predicted to gain under 4 meV more in the first or 8 meV in the second, and that gain is counted. One that runs out of steps may have up to 50 meV left. The size correction (after Kumagai and Oba) uses a static permittivity of 9.8 to 11.4 by axis, from our DFT code's perturbation theory with r²SCAN. That functional gives this crystal a direct gap of only 0.40 eV, so the permittivity is a rough one, from a coarse k-mesh that avoids the points of high symmetry.", "Only the nearest neighbours are listed, so longer bonds may be left out.", "A shallow level's depth isn't the hybrid's own, since the model takes its mass and permittivity from the study in r²SCAN.", "The remaining notes are on the crystal's structure and ground state.", "r²SCAN+rVV10 puts Cu's and Ag's filled d levels too high, so such a compound's gap is typically 0.6 to 1.1 eV too narrow, and can close."], "structure": {"cell": {"a": 3.963, "c": 18.236}, "sites": [["Ag", "2a", 0, 0, 0], ["Ga", "4e", 0, 0, 0.3273], ["As", "2c", 0, 0.5, 0.25], ["Se", "4f", 0, 0.5, 0.5946]], "relaxed_in": "r²SCAN+rVV10", "starting_structure": "a calculated one, made by putting other elements into a structure from the Materials Project or the Crystallography Open Database and relaxing it with the learned potential PET-OMat"}, "values": {"host_band_gap_eV": 1.18, "stable_charges": [1, 0], "transition_levels": [{"charges": "+1/0", "above_valence_band_eV": 1.17, "below_conduction_band_eV": 0.01, "kind": "shallow donor"}]}, "ground_state": {"method": "r²SCAN+rVV10", "program": "our DFT code", "energy_above_hull_meV_per_atom": 24, "magnetic_order": "none"}, "notes_on_the_results": {"notes": ["VASP then ran DD-RSH-CAM on three of the defect's structures and on the perfect cell, with the atoms held. Those are the states that were stable in r²SCAN or might become so, and the hybrid hasn't tested any other charge. The valence-band top is the perfect cell's highest level, moved by r²SCAN's step from its k-point to the true top, and the gap of 1.2 eV is DD-RSH-CAM's by our DFT code. DD-RSH-CAM's share of exact exchange falls from 100% at short range to 11% at long range, which is the inverse of the crystal's electronic permittivity, and is half way between at 0.4 Å.", "As the Fermi level rises through the gap, the defect's charge goes from +1 to 0. (+1/0) is shallow: no deeper state of its electron was found, and a hydrogen-like model with a calculated band mass of 0.095 free-electron masses binds it by roughly 0.011 eV. No negative state was found to be stable in the gap (though the crossing (+1/−1) lies only 0.50 eV inside the conduction band).", "Counting from the valence-band top, the study from r²SCAN+rVV10's energies, in HSE06's gap of 0.9 eV, has (+1/0) shallow, about 0.011 eV from the conduction-band bottom by a hydrogen-like model.", "At a charge of +1, it has 2 Se at 2.33 Å and 2 As at 2.38 Å, where Ga had 2 As at 2.43 Å and 2 Se at 2.44 Å."]}, "run_times": {"this_property": ["Our DFT code, r²SCAN DFPT permittivity and Born charges with their ground state (6 atoms, 256 k-points, further k-points of its own for the field's response): 28 s on 16 vCPUs (AMD EPYC).", "Our DFT code, RPA@r²SCAN dielectric matrix at one q-point with its ground state (6 atoms, 9 k-points, 1,286 empty bands, 150 eV screening cutoff): 26 s on 16 vCPUs (AMD EPYC).", "Our DFT code, DD-RSH-CAM single point (6 atoms, 147 k-points): 61 s on 16 vCPUs (AMD EPYC).", "Our DFT code, r²SCAN single point, 2 runs (6 atoms): 11 s (256 k-points) and 16 s (64 k-points) on 4 vCPUs.", "Our DFT code, r²SCAN single point with band energies, 4 runs (6 atoms): from 9 s (243 k-points, bands at 3 k-points) to 15 s (243 k-points, bands at 87 k-points) on 4 vCPUs, summing to 43 s.", "Our DFT code, HSE06 single point, 2 runs (6 atoms, 147 k-points): 32 to 40 s each on 16 vCPUs (AMD EPYC).", "Our DFT code, r²SCAN DFPT permittivity and Born charges with their ground state (6 atoms, 64 k-points): 4.3 min on 4 vCPUs (AMD EPYC).", "Our DFT code, r²SCAN DFPT Γ-point phonons with their ground state (6 atoms, 64 k-points): 12 min on 4 vCPUs (AMD EPYC).", "pydefect, finite-size charge corrections, 17 runs: 2 to 3 s each on 4 vCPUs (AMD EPYC), summing to 43 s.", "Its runs, timed or not, include those on the perfect crystal, and the semilocal search for the defect's structures."]}}